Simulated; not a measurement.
{"formula": "ZnC4N2H4I2", "space_group": "P2_1/m", "property": "band gap", "method": {"name": "HSE06, without phonons or spin–orbit coupling, but for the values that name the coupling", "program": "dft", "known_error": "In our tests on 150 semiconductors to which it gave 1 to 4 eV, HSE06 missed the measured gap by 0.3 eV on average, and was up to about 1 eV too narrow in ionic ones."}, "notes": ["The change that spin–orbit coupling makes to the gap is from HSE06 made self-consistent with it.", "In our tests on 16 gaps under 4 eV, HSE06 with the coupling was 0.2 eV narrower than measured on average, and it can be 1 eV narrower in an ionic crystal.", "Coordinates of k are in the reciprocal axes of the conventional cell."], "values": {"band_gap_eV": 2.7, "gap_type": "direct", "valence_top_at": "zone-boundary point k = (0.5, 0, −0.5)", "conduction_bottom_at": "zone-boundary point k = (0.5, 0, −0.5)", "least_direct_gap_eV": 2.7, "band_gap_with_spin_orbit_eV": 2.54, "gap_type_with_spin_orbit": "indirect, but nearly direct", "least_direct_gap_with_spin_orbit_eV": 2.55}, "structure": {"cell": {"a": 6.286, "b": 9.762, "c": 7.397, "beta": 110.07}, "sites": [["Zn", "2e", 0.1392, 0.25, 0.0526], ["C", "4f", 0.3063, 0.029, 0.8572], ["C", "4f", 0.4577, 0.566, 0.8325], ["N", "4f", 0.3498, 0.0947, 0.0244], ["H", "4f", 0.1493, 0.0528, 0.7424], ["H", "4f", 0.4248, 0.618, 0.696], ["I", "2e", 0.1324, 0.25, 0.3921], ["I", "2e", 0.7722, 0.25, 0.7707]], "relaxed_in": "r²SCAN+rVV10", "starting_structure": "a measured one from the Crystallography Open Database"}, "ground_state": {"method": "r²SCAN+rVV10", "program": "dft", "energy_above_hull_meV_per_atom": 201, "band_gap_eV": 1.95, "band_gap_with_spin_orbit_eV": 1.81, "magnetic_order": "none"}, "run_times": {"this_property": ["HSE06 single point with band energies, 2 runs (26 atoms): 22 s (12 k-points, bands at 2 k-points) and 35 s (24 k-points, bands at 4 k-points) on 16 vCPUs (AMD EPYC).", "HSE06+SOC single point with band energies (26 atoms, 12 k-points, bands at 2 k-points): 67 s on 32 vCPUs (AMD EPYC).", "Together these used 51 vCPU-minutes."]}}